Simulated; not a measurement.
{"material": "amorphous B₀.₉Dy₀.₁O₁.₅ on 4H-SiC", "family": "amorphous insulators on GaN and silicon carbide", "design": {"channel": "4H-SiC", "host": "B", "guest": "Dy", "share": 0.1, "nitrogen": 0}, "what": "one cell of amorphous B₀.₉Dy₀.₁O₁.₅", "formula": "Dy5B45O75", "method": "Quenched from the melt with the learned potential PET-MAD, which also gave the vibrations, and relaxed with its cell in r²SCAN (our DFT code). The gap with vibrations is from one snapshot, so its difference from the gap at rest is noisy. A gap is at Γ. It passes over one filled level for every 20 anions, and up to as many empty ones that are spread over fewer than ten atoms. The optical permittivity is from r²SCAN in VASP.", "check_against_measurements": {"summary": "Barriers for holes were compared with 18 photoemission values from three groups, mostly of simple oxides on GaN. A change of insulator within one group's values was 0.63 eV off, against 1.03 eV for predicting no change, but among the metal oxides alone it was hardly better than predicting no change. Barriers for electrons failed the same check (1.6 eV off, no better than no change), and oxynitrides, the interface's own dipole and the other properties are unchecked.", "properties": {"barrier for holes": {"bar": "missed, with an error in a change of 0.63 eV, where 0.5 was allowed and predicting no change gives 1.03", "least_change_taken_as_resolved": "0.65 eV"}}, "failed": {"barrier for electrons": "an error in a change of 1.63 eV, against a bar of 0.50 and 1.60 for predicting no change"}}, "known_limit": "Against 12 measured cases on GaN and SiC, ten of this method's conduction edges were within about 0.8 eV, as often high as low. MgO's was about 3 eV too low, and that of an oxide of Al and Ti 1.5 eV too high. So a change in the barrier for electrons between insulators was no better than predicting none. Where our DFT code holds a lanthanide's 4f shell in the core, it uses pslibrary's PAW files with an added f projector. That projector was set by agreement with VASP, so a repeat in VASP isn't wholly independent.", "caveats": ["The learned potential treated Dy as Y. DFT has Dy with its 4f shell in the core, so the edges leave out any 4f levels.", "By our own rule, a cell is partly crystallised if its cations' strongest Bragg peak is over half a perfect crystal's. Glassy ones have 0.15 to 0.4 of it, and some lie between.", "The hybrid's gaps of these glasses can miss those of real films by about 2 eV either way. Silica's is 9.9 eV against a measured 8.9 (Afanas'ev and Stesmans, 2000), and MgO's barriers on GaN are 2.3 eV for holes and 0.1 for electrons, against a measured 1.2 and 2.8 (Supardan and colleagues, 2019)."], "quench_ps": 15.0, "partly_crystallised": false, "density_g_cm3": 2.419, "optical_permittivity_zz": 2.195, "gap_ev": {"r2scan": 5.933, "hse06": 6.944, "dielectric_dependent_pbe0": 9.694, "dielectric_dependent_pbe0_with_vibrations": 9.5}, "cations": {"B": {"anions_around": 3.022, "median_bond_angstrom": 1.367}, "Dy": {"anions_around": 7.0, "median_bond_angstrom": 2.366}}, "largest_force_left_ev_angstrom": 0.112, "structure_from_learned_potential": {"lattice_angstrom": [[12.169, 0.0, 0.0], [0.0, 12.169, 0.0], [0.0, 0.0, 12.169]], "sites_fractional": [["O", 0.6064, 0.8005, 0.5232], ["O", 0.0581, 0.3843, 0.1992], ["O", 0.7059, 0.1576, 0.411], ["O", 0.4453, 0.9204, 0.784], ["B", 0.3523, 0.1871, 0.8284], ["B", 0.2163, 0.3739, 0.047], ["B", 0.8107, 0.7862, 0.6171], ["B", 0.3698, 0.499, 0.0196], ["O", 0.3944, 0.7933, 0.3777], ["O", 0.9132, 0.7752, 0.6615], ["B", 0.3518, 0.9958, 0.7623], ["B", 0.4504, 0.3483, 0.902], ["Dy", 0.4296, 0.0024, 0.4821], ["O", 0.942, 0.5202, 0.647], ["O", 0.711, 0.4022, 0.0308], ["O", 0.595, 0.0045, 0.6879], ["O", 0.9515, 0.9203, 0.2633], ["B", 0.3725, 0.7664, 0.4869], ["B", 0.1761, 0.9103, 0.6779], ["B", 0.0867, 0.2268, 0.9782], ["O", 0.2416, 0.976, 0.4104], ["B", 0.6001, 0.2907, 0.7733], ["B", 0.5918, 0.1155, 0.6745], ["B", 0.0909, 0.0222, 0.9913], ["O", 0.5931, 0.1593, 0.5695], ["B", 0.8964, 0.6871, 0.3218], ["B", 0.8565, 0.598, 0.9203], ["B", 0.5911, 0.791, 0.9048], ["O", 0.7828, 0.8785, 0.5554], ["O", 0.051, 0.9224, 0.4355], ["O", 0.3328, 0.23, 0.7237], ["O", 0.107, 0.9435, 0.0693], ["O", 0.8767, 0.3975, 0.1324], ["B", 0.6564, 0.2179, 0.493], ["O", 0.671, 0.3266, 0.4982], ["Dy", 0.4066, 0.7364, 0.7298], ["O", 0.578, 0.18, 0.7651], ["O", 0.35, 0.184, 0.5302], ["B", 0.2848, 0.0143, 0.3072], ["Dy", 0.0049, 0.7704, 0.104], ["O", 0.6266, 0.8801, 0.8365], ["O", 0.2282, 0.0059, 0.2114], ["O", 0.9405, 0.6679, 0.2242], ["B", 0.3324, 0.5783, 0.4376], ["B", 0.1638, 0.9226, 0.1715], ["B", 0.9214, 0.209, 0.8616], ["B", 0.7964, 0.3113, 0.7456], ["O", 0.4511, 0.4367, 0.9736], ["B", 0.7183, 0.0467, 0.4045], ["O", 0.0337, 0.9849, 0.9013], ["O", 0.8231, 0.2575, 0.8398], ["O", 0.0974, 0.8299, 0.6948], ["O", 0.8095, 0.6305, 0.3663], ["O", 0.9436, 0.2285, 0.2051], ["O", 0.3375, 0.6628, 0.5162], ["O", 0.4104, 0.5906, 0.072], ["O", 0.9421, 0.7695, 0.3906], ["O", 0.6474, 0.7799, 0.0041], ["B", 0.6804, 0.8818, 0.51], ["O", 0.388, 0.7442, 0.1898], ["B", 0.9851, 0.8668, 0.3622], ["B", 0.9832, 0.0231, 0.8083], ["B", 0.9876, 0.8525, 0.6932], ["O", 0.6887, 0.5917, 0.2158], ["O", 0.2625, 0.4714, 0.0115], ["O", 0.6425, 0.9749, 0.4527], ["O", 0.857, 0.5456, 0.821], ["B", 0.5563, 0.9384, 0.7744], ["O", 0.1268, 0.6945, 0.9496], ["O", 0.1698, 0.9729, 0.5839], ["O", 0.3788, 0.2633, 0.9098], ["O", 0.8247, 0.4479, 0.5122], ["O", 0.8493, 0.0633, 0.1746], ["O", 0.374, 0.051, 0.6571], ["B", 0.8698, 0.9981, 0.2624], ["O", 0.2385, 0.3382, 0.1511], ["O", 0.2563, 0.923, 0.7544], ["O", 0.6897, 0.3352, 0.7246], ["B", 0.8534, 0.1756, 0.1624], ["B", 0.2415, 0.698, 0.9279], ["O", 0.1744, 0.2851, 0.3259], ["O", 0.977, 0.2394, 0.9531], ["B", 0.0475, 0.6354, 0.8974], ["O", 0.735, 0.7062, 0.6368], ["O", 0.5291, 0.4239, 0.1801], ["O", 0.3834, 0.8434, 0.5648], ["O", 0.8054, 0.0008, 0.3547], ["Dy", 0.6154, 0.5414, 0.0683], ["B", 0.7569, 0.7508, 0.0085], ["B", 0.7842, 0.3454, 0.0873], ["O", 0.7746, 0.2314, 0.1064], ["B", 0.1499, 0.9548, 0.4735], ["B", 0.9584, 0.3388, 0.1809], ["B", 0.1544, 0.3313, 0.2298], ["B", 0.626, 0.7166, 0.6029], ["O", 0.2842, 0.666, 0.8349], ["O", 0.3844, 0.0583, 0.3206], ["O", 0.3444, 0.0787, 0.8483], ["B", 0.3475, 0.1596, 0.6372], ["B", 0.732, 0.4146, 0.4578], ["O", 0.7638, 0.6356, 0.9699], ["O", 0.5132, 0.7228, 0.8746], ["B", 0.3615, 0.6925, 0.0941], ["O", 0.1462, 0.3215, 0.9777], ["O", 0.9588, 0.1308, 0.7906], ["O", 0.347, 0.6106, 0.3277], ["O", 0.9502, 0.9528, 0.7284], ["O", 0.3163, 0.4752, 0.4651], ["B", 0.8766, 0.4366, 0.6093], ["B", 0.9483, 0.5534, 0.7527], ["O", 0.6968, 0.4689, 0.3675], ["O", 0.9568, 0.6269, 0.9657], ["O", 0.5428, 0.6621, 0.6437], ["B", 0.5129, 0.363, 0.26], ["O", 0.8751, 0.3428, 0.673], ["O", 0.2947, 0.7401, 0.0205], ["B", 0.3758, 0.7147, 0.2967], ["B", 0.7336, 0.5657, 0.3119], ["Dy", 0.3217, 0.3108, 0.4111], ["O", 0.4843, 0.3003, 0.3378], ["O", 0.1307, 0.1272, 0.0022], ["O", 0.8422, 0.8081, 0.0382], ["O", 0.1437, 0.8247, 0.2131], ["O", 0.5323, 0.3585, 0.8272], ["O", 0.0452, 0.5959, 0.7937]]}, "structure_after_r2scan": {"lattice_angstrom": [[12.535, -0.143, -0.589], [-0.143, 11.477, 0.159], [-0.589, 0.159, 11.952]], "sites_fractional": [["O", 0.5788, 0.8124, 0.5689], ["O", 0.0853, 0.3411, 0.2306], ["O", 0.7084, 0.1497, 0.4083], ["O", 0.4305, 0.9322, 0.7926], ["B", 0.3532, 0.2072, 0.8044], ["B", 0.2382, 0.357, 0.0811], ["B", 0.793, 0.7691, 0.628], ["B", 0.3828, 0.5133, 0.0279], ["O", 0.3959, 0.7771, 0.4084], ["O", 0.8981, 0.7526, 0.6638], ["B", 0.3289, 0.0014, 0.7559], ["B", 0.4476, 0.381, 0.8827], ["Dy", 0.4284, 0.9604, 0.5059], ["O", 0.9374, 0.514, 0.6443], ["O", 0.7886, 0.4686, 0.9936], ["O", 0.5591, 0.0225, 0.6808], ["O", 0.9156, 0.9619, 0.2534], ["B", 0.3654, 0.7215, 0.5092], ["B", 0.1579, 0.8954, 0.6831], ["B", 0.0902, 0.2377, 0.9786], ["O", 0.2413, 0.9645, 0.4272], ["B", 0.6011, 0.3213, 0.7728], ["B", 0.6032, 0.1348, 0.678], ["B", 0.0909, 0.0184, 0.9952], ["O", 0.6619, 0.1657, 0.5936], ["B", 0.8719, 0.7185, 0.3209], ["B", 0.8441, 0.5596, 0.9273], ["B", 0.6075, 0.823, 0.925], ["O", 0.7636, 0.8629, 0.5564], ["O", 0.0504, 0.9667, 0.4015], ["O", 0.363, 0.2434, 0.6946], ["O", 0.1022, 0.9293, 0.0726], ["O", 0.9298, 0.4093, 0.1285], ["B", 0.6812, 0.2186, 0.4937], ["O", 0.6725, 0.3339, 0.4738], ["Dy", 0.3948, 0.7362, 0.777], ["O", 0.5804, 0.2028, 0.7639], ["O", 0.4275, 0.1692, 0.5264], ["B", 0.2786, 0.0067, 0.3246], ["Dy", 0.0071, 0.7445, 0.1059], ["O", 0.6151, 0.9124, 0.844], ["O", 0.2223, 0.0008, 0.2224], ["O", 0.9074, 0.6852, 0.2257], ["B", 0.3636, 0.5331, 0.4233], ["B", 0.1528, 0.9142, 0.1845], ["B", 0.9076, 0.2083, 0.8626], ["B", 0.7854, 0.3304, 0.7394], ["O", 0.4392, 0.4825, 0.9412], ["B", 0.6934, 0.0334, 0.3938], ["O", 0.0564, 0.9869, 0.8882], ["O", 0.8191, 0.2735, 0.8366], ["O", 0.0801, 0.8144, 0.7073], ["O", 0.7805, 0.6702, 0.3603], ["O", 0.9333, 0.2157, 0.2038], ["O", 0.3497, 0.6043, 0.5145], ["O", 0.4278, 0.6093, 0.084], ["O", 0.9289, 0.8027, 0.3876], ["O", 0.6941, 0.8149, 0.004], ["B", 0.6583, 0.8784, 0.5262], ["O", 0.4055, 0.763, 0.2117], ["B", 0.9665, 0.9056, 0.3493], ["B", 0.9651, 0.0063, 0.8204], ["B", 0.9732, 0.8351, 0.6991], ["O", 0.6737, 0.6234, 0.1897], ["O", 0.3002, 0.4547, 0.0662], ["O", 0.6205, 0.9686, 0.4551], ["O", 0.8527, 0.524, 0.8136], ["B", 0.5345, 0.959, 0.7766], ["O", 0.1222, 0.661, 0.978], ["O", 0.1421, 0.9561, 0.5836], ["O", 0.3758, 0.2909, 0.8855], ["O", 0.8298, 0.4556, 0.4825], ["O", 0.783, 0.0911, 0.1666], ["O", 0.341, 0.0451, 0.6422], ["B", 0.8174, 0.009, 0.2466], ["O", 0.2562, 0.297, 0.1819], ["O", 0.2457, 0.9115, 0.7587], ["O", 0.6843, 0.374, 0.7278], ["B", 0.8335, 0.1948, 0.149], ["B", 0.23, 0.6832, 0.9611], ["O", 0.2073, 0.2187, 0.3516], ["O", 0.9967, 0.2623, 0.9151], ["B", 0.0381, 0.6039, 0.9172], ["O", 0.7153, 0.6958, 0.664], ["O", 0.5864, 0.408, 0.0999], ["O", 0.3557, 0.7956, 0.5925], ["O", 0.7468, 0.9735, 0.3233], ["Dy", 0.6231, 0.586, 0.0255], ["B", 0.7912, 0.7706, 0.9762], ["B", 0.8342, 0.3863, 0.0659], ["O", 0.7852, 0.2781, 0.0782], ["B", 0.1419, 0.9595, 0.4701], ["B", 0.983, 0.3223, 0.1903], ["B", 0.1763, 0.278, 0.2594], ["B", 0.6066, 0.7189, 0.6497], ["O", 0.2781, 0.6524, 0.8743], ["O", 0.3812, 0.046, 0.3396], ["O", 0.3239, 0.0965, 0.8318], ["B", 0.375, 0.1587, 0.6189], ["B", 0.7302, 0.4262, 0.432], ["O", 0.7712, 0.6578, 0.934], ["O", 0.527, 0.7436, 0.924], ["B", 0.3719, 0.7039, 0.1161], ["O", 0.158, 0.3313, 0.0004], ["O", 0.8982, 0.0954, 0.8344], ["O", 0.3763, 0.5937, 0.3212], ["O", 0.9347, 0.9383, 0.7317], ["O", 0.3655, 0.4193, 0.4289], ["B", 0.8695, 0.435, 0.5913], ["B", 0.9402, 0.5382, 0.7557], ["O", 0.6852, 0.4878, 0.3422], ["O", 0.9523, 0.5912, 0.9791], ["O", 0.532, 0.6688, 0.7045], ["B", 0.5534, 0.3471, 0.1785], ["O", 0.8452, 0.3346, 0.6499], ["O", 0.2816, 0.7383, 0.0548], ["B", 0.3934, 0.7103, 0.3128], ["B", 0.7149, 0.5957, 0.2936], ["Dy", 0.3804, 0.2527, 0.3598], ["O", 0.5129, 0.283, 0.2507], ["O", 0.1155, 0.1307, 0.0241], ["O", 0.8849, 0.8244, 0.9927], ["O", 0.1252, 0.8166, 0.2359], ["O", 0.5372, 0.3884, 0.8279], ["O", 0.0378, 0.575, 0.8091]]}, "run_times": ["r²SCAN and HSE06 on the channel's crystal in our DFT code (8 atoms): 8 s on 16 vCPUs (Intel Xeon).", "melt, quench and vibrations of the glass with PET-MAD, 6 runs (125 atoms): 2,662 to 3,366 s each on 4 vCPUs (AMD EPYC).", "r²SCAN relaxation of the glass in our DFT code, 6 runs (125 atoms): 590 to 1,026 s each on 16 vCPUs (Intel Xeon).", "levels of the glass in our DFT code, once with HSE06 and twice with dielectric-dependent PBE0, 6 runs (125 atoms): 305 to 611 s each on 16 vCPUs (Intel Xeon).", "melt and quench of the insulator on the channel with PET-MAD, 10 runs (300 atoms): 1,285 to 2,053 s each on 16 vCPUs (AMD EPYC).", "r²SCAN relaxation of the stack in our DFT code, 10 runs (396 atoms): 357 to 697 s each on 16 vCPUs (Intel Xeon)."]}